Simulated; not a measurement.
{"formula": "La3Pd2Cu9", "space_group": "Immm", "property": "optical response and colour of a metal", "method": {"name": "r²SCAN", "program": "dft", "known_error": "In our tests on 21 metals, its reflectance near 633 nm missed the measured one by 4 percentage points in the median, but by 19 to 28 in copper, TiN and AuAl₂, and in an earlier test by 38 in VN."}, "notes": ["The spectrum is that of independent particles, without local fields or spin–orbit coupling. The free electrons' damping isn't calculated, but taken as 0.1 eV. The transitions between bands are smeared by 0.1 eV, and their lifetimes, which would smooth peaks and dips, are left out.", "A reflectance is a flat surface's at normal incidence, and the colour is that of its mirror reflection in daylight. They and ε are means over polarisations. The film is free-standing and has that mean ε, and the sunlight is AM1.5G. The sphere is far smaller than the wavelength, and a value for a range is a mean over photon energy.", "r²SCAN puts the filled d bands of Cu too high, so any transitions from them begin too low, in a true metal by some tenths of an eV. r²SCAN misplaces the f levels of La, so the transitions from or to them are unreliable.", "The lowest plasmon is taken as the first energy at which ε₁ rises through zero with an ε₂ under 2, or under 5 if that zero is sharp. The strongest peak of energy loss can lie far higher. Over 8 eV ε₁ often grazes zero, so the plasmon can be many eV wide, and another zero could have counted. Its energy hasn't been tested against measurement."], "values": {"unscreened_plasma_energy_of_free_electrons_eV": 3.55, "least_unscreened_plasma_energy_over_polarisations_eV": 2.79, "polarisation_of_plasmon_and_onset": "along a", "lowest_plasmon_eV": 10.23, "interband_onset_eV": null, "reflectance_percent": {"450 nm": 49, "550 nm": 51, "633 nm": 55, "650 nm": 56}, "permittivity_at_633_nm": {"ε1": -4.0, "ε2": 15}, "interband_ε2": {"0.5 eV": 93, "0.75 eV": 52, "1 eV": 43, "1.25 eV": 29, "1.5 eV": 19, "2 eV": 15, "3 eV": 12, "5 eV": 6.0}, "plasmonic_quality_−ε1/ε2_at_633_nm": 0.27, "colour_CIELAB": {"L*": 77, "a*": 3, "b*": 3, "C*": 4}, "sunlight_absorbed_by_an_opaque_piece_percent": 38, "daylight_through_a_10_nm_film_percent": 31, "width_of_hyperbolic_range_eV": 0.0, "absorption_of_a_small_sphere_in_water_um2_per_um3": {"400 to 700 nm": 19, "700 to 1350 nm": 5.5}, "mean_interband_ε2_from_800_to_2500_nm": 43}, "structure": {"cell": {"a": 4.237, "b": 8.953, "c": 12.708}, "sites": [["La", "2a", 0, 0, 0], ["La", "4i", 0, 0, 0.3052], ["Pd", "4h", 0, 0.1985, 0.5], ["Cu", "2d", 0.5, 0, 0.5], ["Cu", "8l", 0, 0.2779, 0.1219], ["Cu", "8l", 0, 0.3523, 0.324]], "relaxed_in": "r²SCAN", "starting_structure": "a calculated one from the Alexandria database"}, "ground_state": {"method": "r²SCAN", "program": "dft", "energy_above_hull_meV_per_atom": 59, "magnetic_order": "none"}, "notes_on_the_results": {"notes": ["The free electrons' plasma energy is 3.55 eV (4.5 along a, 2.8 along b and 3.1 along c). The plasmon is given for light polarised along a, where the crystal conducts best. That polarisation's ε₁ first rises through zero at 7.89 eV, but with an ε₂ of 2.2 that is too damped to count as a plasmon. With such a loss a zero counts only if its width is under a fifth of its energy, and this one's width is 6.04 eV. The lowest zero that is sharp, or has little loss, is the plasmon at 10.23 eV.", "For light polarised along a, the ε₂ of the transitions between bands is already over 1 at 0.3 eV, the lowest energy that is looked at, so no onset is given. A clear window, in which it stays under 1 just above the plasmon, is looked for only where the plasmon lies under 5 eV.", "At 633 nm, depending on the polarisation, it reflects 59% along a, 50% along b and 56% along c, a contrast of 9 points.", "The absorption of a small sphere of it in water has no strong, clear peak between 0.5 and 5 eV, but rises to 86 μm² per μm³ by 5 eV. The sphere's plasmon needs ε₁ near −3.5 and a small ε₂.", "From 2.21 eV to 3.31 eV, ε₁ is negative for one polarisation and positive for another, and that is the widest of several such stretches. But to count as hyperbolic it has to be larger in size than ε₂ in both, and no such range is 0.05 eV wide. Within that stretch it comes nearest at 2.96 eV, where ε is −3.3 + 10i along a, 2.3 + 13i along b and −2.1 + 13i along c."]}, "run_times": {"this_property": ["r²SCAN single point with independent-particle optics (14 atoms, 288 k-points, 144-point k-mesh for the optics, 240 bands, k·p interpolation between the k-points): 7.5 min on 4 vCPUs (Intel Xeon)."]}}